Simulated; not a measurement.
{"formula": "Ti3Co2Ir", "space_group": "P4/mmm", "property": "electric field gradients and quadrupole couplings", "method": {"name": "r²SCAN", "program": "dft", "known_error": "These runs use the DFT code's usual PAW data, as the ground state did."}, "notes": ["The gradients are for atoms at rest. Vzz is the tensor's principal value of largest size. A coupling is the size of eQVzz/h, for the isotope's tabulated quadrupole moment Q (Stone, IAEA, INDC(NDS)-0833, 2021). A site's number counts its element's sites in the structure's order.", "Spin–orbit coupling is left out, which can move the gradients at and beside Ir. In our tests it moved some heavy elements' by next to nothing, and Bi's in Bi₂Se₃ by over half.", "The gradients are those of the magnetic state, whose order, uneven filling of the orbitals or slight distortion can give a site a gradient or an asymmetry that the structure's symmetry forbids. Where it makes a site's atoms differ, the largest is given. An NQR line leaves out the hyperfine field of that order, which would split it.", "The remaining notes are on the crystal's structure and ground state.", "r²SCAN puts the magnetic metals Cr, Fe and Co too low in energy beside many of their compounds, so one that has been made can seem unstable, most of all where that element is among its competing phases.", "r²SCAN can give a metal moments that are too large, or that the real one lacks, and can choose the wrong order."], "caution": "Some of these results are doubtful; see the notes after them.", "values": {"sites": {"Ti1": {"Vzz_1e21_V_per_m2": -0.73, "asymmetry": 0.0, "isotope": "49Ti", "quadrupole_coupling_size_MHz": 4.35, "highest_NQR_line_MHz": 0.932}, "Ti2": {"Vzz_1e21_V_per_m2": 0.45, "asymmetry": 0.0, "isotope": "49Ti", "quadrupole_coupling_size_MHz": 2.66, "highest_NQR_line_MHz": 0.57}, "Co": {"Vzz_1e21_V_per_m2": 1.82, "asymmetry": 0.0, "isotope": "59Co", "quadrupole_coupling_size_MHz": 18.4, "highest_NQR_line_MHz": 3.95}, "Ir": {"Vzz_1e21_V_per_m2": -12.0, "asymmetry": 0.0, "Vzz_axis": "along c", "isotope": "191Ir", "quadrupole_coupling_size_MHz": 237, "highest_NQR_line_MHz": 118}}}, "structure": {"cell": {"a": 3.017, "c": 9.143}, "sites": [["Ti", "1a", 0, 0, 0], ["Ti", "2g", 0, 0, 0.3223], ["Co", "2h", 0.5, 0.5, 0.165], ["Ir", "1d", 0.5, 0.5, 0.5]], "relaxed_in": "r²SCAN", "starting_structure": "a calculated one from the Alexandria database"}, "ground_state": {"method": "r²SCAN", "program": "dft", "energy_above_hull_meV_per_atom": 24, "magnetic_order": "ferromagnetic", "kind_of_order_is_decided_in_this_method": false}, "notes_on_the_results": {"notes": ["By Löwdin's projections in the DFT code, Ir's d orbitals hold 7.99 electrons, and dxy + dx²−y² − (dxz + dyz)/2 − dz² is +0.02, with z along the axis of Vzz. These counts move charge from anions to cations, so they compare only between sites with like neighbours, and to about 0.03 electron. A positive imbalance makes Vzz more positive, but uneven p orbitals, which aren't counted, often outweigh it.", "The gradient at Ir is less sure than the known error says.", "At Ti1, Ti2 and Co, a coarser mesh of k-points may change the gradient by up to a quarter, or by 0.04 × 10²¹ V/m² where it is small.", "The remaining notes are on the crystal's structure and ground state.", "The magnetic order is undecided, since the lowest states are too close to rank with confidence."]}, "run_times": {"this_property": ["r²SCAN single point with electric field gradients (6 atoms, 4,704 k-points, spin-polarised): 10 min on 4 vCPUs (Intel Xeon).", "r²SCAN single point with electric field gradients on a coarser k-mesh as a check (6 atoms, 2,250 k-points, spin-polarised): 2.8 min on 4 vCPUs (Intel Xeon).", "r²SCAN single point (6 atoms, 1,024 k-points, spin-polarised): 85 s on 4 vCPUs (Intel Xeon).", "Together these used 57 vCPU-minutes."]}}